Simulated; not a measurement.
{"formula": "KCuO", "space_group": "I4/mmm", "property": "orbital make-up of the electronic states", "method": {"name": "r²SCAN, with Löwdin's projections of the states", "program": "our DFT code", "known_error": "In our tests on 61 crystals, our DFT code and VASP agreed within 0.05 eV on a centre and 1 point on a share nine times in ten, but another choice of orbitals often changes a share by 10 to 60% of itself, and typically moves a centre by 0.1 eV, or by 0.3 for an early metal's d and 0.7 for a metal's p."}, "notes": ["Our DFT code projects the states on free atoms' orbitals, made orthogonal by Löwdin's method, and our own script averages over energy, so counts and shares are approximate.", "A shell's centre is the mean energy of the middle 80% of its filled states, over all its element's atoms, and its marks are the means around their 10% and 90% points. Its count includes its share of the bonds, so a formally empty shell has one too.", "What a shell has below the lowest energy that is counted, as in the 2s bands of N, O and F, is left out, so its count can be short.", "Energies are from the valence-band top, and states are counted down to −12 eV, or −17 for K 3p. A shell may have gaps between its marks, so its centre is a mean and needn't be a level. Weight in a distant band can pull a mark far out, and the centre too.", "The shares of the highest filled and the lowest empty state are means over any states that are degenerate with them. Those within 0.3 eV can differ, since a flatter band nearby can outweigh that state.", "The remaining notes are on the crystal's structure and ground state.", "r²SCAN puts Cu's and Ag's filled d levels too high, so such a compound's gap is typically 0.8 to 1.5 eV too narrow, and can close."], "caution": "Some of these results are doubtful; see the notes after them.", "structure": {"cell": {"a": 9.246, "c": 5.487}, "sites": [["K", "8i", 0.3105, 0, 0], ["Cu", "8h", 0.3609, 0.3609, 0], ["O", "8j", 0.2218, 0.5, 0]], "relaxed_in": "r²SCAN", "starting_structure": "a measured one from the Crystallography Open Database"}, "values": {"filled_shells": {"K 3p": {"electrons_per_atom": 6.0, "centre_eV": -13.71, "lower_mark_eV": -13.9, "upper_mark_eV": -13.5}, "Cu 3d": {"electrons_per_atom": 9.6, "centre_eV": -1.8, "lower_mark_eV": -4.0, "upper_mark_eV": -0.6}, "O 2p": {"electrons_per_atom": 5.2, "centre_eV": -3.42, "lower_mark_eV": -5.2, "upper_mark_eV": -0.6}}, "shares_within_0.3_eV_of_the_valence_band_top_percent": {"Cu 3d": 51, "O 2p": 46, "the rest": 4}, "shares_within_0.3_eV_of_the_conduction_band_bottom_percent": {"Cu 3d": 11, "O 2p": 9, "the rest": 80}, "shares_of_the_highest_filled_state_percent": {"O 2p": 50, "Cu 3d": 48, "the rest": 2}, "shares_of_the_lowest_empty_state_percent": {"Cu 3d": 18, "O 2p": 2, "the rest": 80}}, "ground_state": {"method": "r²SCAN", "program": "our DFT code", "energy_above_hull_meV_per_atom": 0, "magnetic_order": "none"}, "notes_on_the_results": {"notes": ["The highest energy at which K 3p holds most of the states is −13.48 eV, and the next band begins 8.20 eV above that.", "The rest of the states lies in shells that aren't named, such as most elements' outer s, or in no orbital, as between the atoms. At the conduction-band bottom it is so large that the named shells are a poor description. Most metals' empty p shells aren't projected on, so their neighbours' counts and shares take in part of that weight."]}, "run_times": {"this_property": ["Our DFT code, r²SCAN single point with density of states (12 atoms, 6×6×6 k-mesh, 12×12×12 k-mesh for the density of states): 16 s on 16 vCPUs (AMD EPYC)."]}}